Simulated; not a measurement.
{"property": "adsorption energy", "adsorbate": "AlEt3", "adsorbate_name": "triethylaluminium", "adsorbate_formula": "C6H15Al", "surface": "bare Cu(111)", "series": ["Adsorption of compounds of Al on bare Cu(111), changing the ligands", "Adsorption of the compounds MEt3 on bare Cu(111), changing the central atom M", "Adsorption of AlEt3 on the close-packed faces of bare metals, changing the metal", "Adsorption of AlEt3 on the metals, nitrides and oxides that meet in selective deposition, changing the surface"], "definition": "The energy of the slab with one adsorbate, less those of the relaxed clean slab and the free adsorbate, so that a negative one means binding. It has no zero-point, thermal or spin–orbit term.", "method": "Plane-wave PAW DFT, with a dipole correction and Gaussian smearing of 0.2 eV, extrapolated to none. r²SCAN+rVV10 relaxed the slabs at a cutoff of 570 eV with a shifted 2×2 mesh, and their energies are single points with a shifted 4×4 mesh. rev-vdW-DF2 and vdW-DF2 each relaxed the lowest structure and its references again, with no search of its own (so a looser form may be lower in it) and with the slab scaled to its own lattice, at 510 eV (570 for vdW-DF2). The free adsorbate is in a box, at Γ with 0.01 eV of smearing, relaxed from a conformer that the learned potential OrbMol chose. The DFT code's cutoffs are the middle of a smooth edge, and its single points have its search for lower electronic states. The slab's runs have no spin.", "slab": "The slab was cut from the bulk crystal, with 4 atomic layers. The lowest 2 are held at the bulk's places. Its cell has 64 Cu, and one adsorbate on one side, which is 1.14 per nm².", "search": "The learned potential PET-MAD with D3 and another learned potential proposed poses from 240 starts and 48 further moves. DFT took a few steps in 10 trials, and went on to relax 4. The search was for the whole molecule, and didn't look for its reactions, whose products may lie much lower. Starts were put in contact, so a barrier may lie between the gas and a structure here.", "known_errors": "Against 16 measured energies of NH₃ and small organic molecules on Cu, Ag, Au and Pt, r²SCAN+rVV10 failed our check. It missed them by 0.22 eV on average (31% of their mean), always binding too strongly, and changes between like cases by 0.22 eV (42%). The other methods' errors in the energies were 11% in rev-vdW-DF2, 34% in vdW-DF2 and 55% in RPBE (4 cases). None of those adsorbates had Al. Against the RPA on its own structures, on Cu, Ru, Mo and TiN, r²SCAN+rVV10 bound molecules more strongly by 0.42 eV on average (44%, in 38 cases), and atoms and radicals by 0.45 eV (12%, in 17). rev-vdW-DF2 did so by 21% and 13%. In 70 random cases, two searches that were at least as thorough as this one differed by over 0.05 eV in five (by up to 1.2 eV, or about 50%), and in a sixth only one of them found a minimum with the molecule whole. So a lower structure is missed in a few per cent or more. In 25 cases, 1.3 to 2 times the area moved the energy by 0.02 eV on average (1%), and 0.19 at most. On ten metallic faces two more held layers moved CO's and O's energies by 0.06 eV on average (2%), and by 0.13 at most.", "notes": ["The energies count from a single molecule, but its vapour can be largely dimers or larger clusters, from which it would bind less strongly."], "adsorption_energy_eV": {"r²SCAN+rVV10": -1.45, "rev-vdW-DF2": -1.07, "vdW-DF2": -0.68}, "agreement": "The 3 functionals agree on the sign. They span 0.77 eV, or 53% of r²SCAN+rVV10's value.", "log10_of_the_desorption_rate_per_s": {"about": "Only an estimate, which takes the binding energy for the barrier. Its prefactor of 1e16 per second is assumed, and could be off by two or three powers of ten. Each 0.1 eV of error in the energy is about another, and r²SCAN+rVV10 mostly binds too strongly, so the true rate is probably higher, and may lie outside the range. A reaction may come first.", "150 °C": {"r²SCAN+rVV10": -1, "range_over_the_functionals": [-1, 8]}, "300 °C": {"r²SCAN+rVV10": 3, "range_over_the_functionals": [3, 10]}}, "in_r²SCAN+rVV10": {"geometry": {"about": "A bond here is a distance within 0.4 Å of the sum of two covalent radii, or 0.3 Å with H.", "binding": "Its Al is bonded to 3 Cu of the surface; 1 of its C is bonded to 1 Cu of the surface.", "bonds_to_the_surface": {"adsorbate Al (which had bonds to 3 C) to surface Cu": {"ang": [2.53, 2.57, 2.59], "bond_index_ICOBI": [0.2, 0.25, 0.23]}, "adsorbate C (which had bonds to 1 C, 2 H and 1 Al) to surface Cu": {"ang": [2.16], "bond_index_ICOBI": [0.2]}}, "height_of_its_lowest_Al_over_the_outermost_Cu_ang": 2.18, "its_most_changed_bonds_free_and_adsorbed_ang": {"Al–C": [[1.963, 2.182], [1.963, 2.004], [1.963, 1.999]], "C–H": [[1.092, 1.104], [1.099, 1.111], [1.092, 1.1], [1.092, 1.099]]}, "angles_free_and_adsorbed_deg": {"at its bonded Al": [[119.9, 120.0, 120.1], [103.7, 104.9, 113.1]]}, "largest_move_in_the_slab_but_for_H_ang": {"Cu": 0.29}, "shortest_distance_to_its_periodic_images_ang": 2.83}, "parts_of_the_energy_eV": {"straining_the_slab": 0.17, "straining_the_adsorbate": 1.41, "between_its_periodic_images_without_the_slab": -0.04, "joining_the_two_in_those_shapes": -2.99}, "rVV10's_term_within_the_whole_eV": -0.74, "bader_charges_e": {"net_on_the_adsorbate's_atoms": 0.19, "at_its_closest_bonds_before_and_after": {"adsorbate Al (which had bonds to 3 C)": [2.32, 2.23], "adsorbate C (which had bonds to 1 C, 2 H and 1 Al)": [-0.7, -0.53], "surface Cu": [-0.03, 0.02]}}, "dipole_of_the_free_adsorbate_debye": 0.01, "work_function_clean_and_covered_eV": [4.93, 4.28], "d_band_centre_of_the_clean_site_from_the_fermi_level_eV": {"Cu": -2.61}, "other_relaxed_structures": [{"binding": "Its Al is bonded to 3 Cu of the surface; 2 of its C are each bonded to 1 Cu of the surface.", "closest_bonds": ["adsorbate Al (which had bonds to 3 C) to surface Cu, 2.56 Å", "adsorbate Al (which had bonds to 3 C) to surface Cu, 2.57 Å"], "energy_from_the_same_zero_eV": -1.42}, {"binding": "Its Al is bonded to 3 Cu of the surface, in a hollow with no atom of the next layer beneath it.", "closest_bonds": ["adsorbate Al (which had bonds to 3 C) to surface Cu, 2.64 Å", "adsorbate Al (which had bonds to 3 C) to surface Cu, 2.65 Å"], "energy_from_the_same_zero_eV": -1.42}], "structure": {"about": "In Å, from the slab's nearest atom, with z along the outward normal.", "cell_ang": [[10.07, 0.0, 0.0], [-5.035, 8.721, 0.0], [0.0, 0.0, 27.0]], "adsorbate": ["Al 1.44 -0.86 1.90", "C 2.24 -3.68 2.83", "C 1.19 -2.58 2.89", "H 2.10 -4.45 3.60", "H 2.20 -4.22 1.87", "H 3.26 -3.31 2.92", "H 1.13 -2.21 3.93", "H 0.20 -3.00 2.68", "C -0.45 1.64 2.58", "C -0.46 0.19 2.10", "H -1.11 2.27 1.96", "H -0.82 1.74 3.61", "H 0.54 2.10 2.53", "H -0.23 -0.46 2.98", "H -1.49 -0.15 1.92", "C 4.11 -0.26 3.11", "C 2.76 0.37 2.77", "H 4.00 -1.16 3.72", "H 4.65 -0.56 2.20", "H 4.76 0.43 3.65", "H 2.90 1.31 2.23", "H 2.24 0.65 3.70"], "nearest_atoms_of_the_slab": ["Cu 0.00 0.00 0.00", "Cu 2.53 -4.35 -0.29", "Cu -1.25 2.21 -0.31", "Cu -2.53 0.00 -0.31", "Cu 1.28 -2.18 -0.30", "Cu 5.05 0.01 -0.29", "Cu 2.54 0.00 -0.29", "Cu 3.79 2.19 -0.30", "Cu 1.28 2.21 -0.31", "Cu -1.26 -2.20 -0.31", "Cu 3.79 -2.17 -0.29", "Cu 0.00 -4.36 -0.30", "Cu 0.01 4.38 -0.30", "Cu 1.26 -6.53 -0.30", "Cu 6.30 -2.18 -0.29"]}}, "as_the_other_functionals_relaxed_it": {"rev-vdW-DF2": {"lattice_longer_by_percent": 1.3, "bond_from_its_Al_to_Cu_ang": 2.56}, "vdW-DF2": {"lattice_longer_by_percent": 5.4, "binding": "No atom of it is within bonding distance of the surface, and it has no ordinary hydrogen bond.", "distance_from_its_H_to_Cu_ang": 2.74}}, "orbital_levels_from_the_vacuum_eV": {"about": "An empty level within 1.2 eV of the vacuum is left out.", "r²SCAN+rVV10": {"free_adsorbate": {"highest_filled": -5.91}}}, "runs_below": "They are those on the slab with its adsorbate, and any that ran out of memory. The references' had like inputs, and are left out with their warnings. The first steps were stopped after six on purpose, which the DFT code can call a failure.", "run_times": ["relaxations with a learned potential, and not DFT (86 atoms): 22 s on one shared H100.", "search for poses with the learned potential PET-MAD-S 1.6.0 and D3 (86 atoms): 2,022 s on 16 vCPUs (AMD EPYC).", "r²SCAN+rVV10 first steps from several poses in the DFT code, 3 runs (86 atoms): 388 to 1,065 s each on 8 vCPUs (AMD EPYC).", "r²SCAN+rVV10 relaxation, 4 runs (86 atoms): 91 to 958 s each on 8 vCPUs (AMD EPYC).", "r²SCAN+rVV10 single point, 3 runs (86 atoms): 387 to 686 s each on 16 vCPUs (AMD EPYC).", "rev-vdW-DF2 relaxation (86 atoms): 553 s on 8 vCPUs (AMD EPYC).", "rev-vdW-DF2 single point (86 atoms): 100 s on 16 vCPUs (AMD EPYC).", "vdW-DF2 relaxation (86 atoms): 686 s on 8 vCPUs (AMD EPYC).", "vdW-DF2 single point (86 atoms): 131 s on 16 vCPUs (AMD EPYC)."]}